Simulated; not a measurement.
{"formula": "Ca3La2Pd2", "space_group": "C2/m", "property": "relaxed structure and formation energy", "method": {"name": "r²SCAN", "program": "dft", "known_error": "On alloys and other crystals with few anions or none in our tests, it missed measured formation enthalpies by 0.05 eV per atom and volumes by 1.5% on average. Its competing phases and elements may have used any of our builds. Put on one zero, their energies agreed within 0.13 meV per atom in nine of ten, but about one magnetic run in fifty ended in another state."}, "notes": ["A learned potential took the relaxation's first steps, and DFT finished it. No distortion of lower symmetry was looked for, except any that an order of spins or orbitals brings, so the crystal may be unstable against one.", "The hull is built from a list of measured and predicted phases of these elements, in the same method. Most of those were relaxed by a learned potential and then loosely by DFT, which in a few left the potential's cell as it was.", "In our tests the cohesive energies of 22 transition metals missed by 0.4 eV per atom on average, and a compound carries its elements' errors in proportion.", "The states at the Fermi level are averaged over about 0.1 eV.", "A label such as Ca1 counts that element's sites, in the structure's order.", "The formation energy is relative to fcc Ca, double hcp La and fcc Pd (ferromagnetic in r²SCAN, unlike the real metal; the moments lower that metal by about 10 meV per Pd atom).", "Our list of phases has no other structure of this formula, so none was compared.", "r²SCAN can give a metal moments that are too large, or that the real one lacks, and can choose the wrong order."], "caution": "Some of these results are doubtful; see the notes after them.", "values": {"formation_energy_eV_per_atom": -0.452, "energy_above_hull_meV_per_atom": 43, "cohesive_energy_eV_per_atom": 3.64, "band_gap_eV": 0.0, "states_at_fermi_level_per_eV_per_atom": 1.0, "unenhanced_sommerfeld_coefficient_mJ_per_K2_per_mol_of_atoms": 2.36, "density_g_per_cm3": 4.61, "volume_Å3_per_atom": 31.42, "magnetic_order": "ferromagnetic", "kind_of_order_is_decided_in_this_method": false, "net_moment_μB_per_formula_unit": 0.8, "dimensions_of_bonding": 3, "is_polar": false, "nearest_neighbours_Å": {"La–Pd": 2.87, "Ca–Pd": 3.03}, "neighbours": {"Ca1": "4 Pd at 3.12 Å, 2 Ca at 3.68 Å and 6 La (2 at 3.81 and 4 at 3.92 Å)", "Ca2": "3 Pd (2 at 3.03 and 1 at 3.24 Å) and 6 Ca at 3.63 to 3.96 Å", "La": "2 Pd at 2.87 Å (87° apart), 4 La (2 at 3.78 and 2 at 3.96 Å) and 5 Ca (1 at 3.81, 2 at 3.92 and 2 at 3.96 Å) [1 more Pd at 3.88 Å]", "Pd": "2 La at 2.87 Å and 5 Ca (2 at 3.03, 2 at 3.12 and 1 at 3.24 Å)"}, "shortest_distances_of_other_pairs_Å": {"Pd–Pd": 3.96}, "lowest_mixture_of_other_formulas": [{"formula": "Ca5Pd2", "space_group": "C2/c", "share_of_atoms": 0.429, "formation_energy_eV_per_atom": -0.484, "structure_is_from": "the Materials Project"}, {"formula": "La7Pd3", "space_group": "P6_3mc", "share_of_atoms": 0.408, "formation_energy_eV_per_atom": -0.534, "structure_is_from": "the Materials Project"}, {"formula": "Ca3Pd", "space_group": "Pnma", "share_of_atoms": 0.163, "formation_energy_eV_per_atom": -0.424, "structure_is_from": "the Materials Project"}], "energy_above_that_mixture_meV_per_atom": 43}, "structure": {"cell": {"a": 12.901, "b": 3.959, "c": 9.433, "beta": 114.08}, "sites": [["Ca", "2a", 0, 0, 0], ["Ca", "4i", 0.1206, 0, 0.4272], ["La", "4i", 0.3237, 0, 0.1849], ["Pd", "4i", 0.3222, 0, 0.7727]], "relaxed_in": "r²SCAN", "before_relaxation": {"source": "a calculated one from the Alexandria database", "space_group": "C2/m", "cell": {"a": 12.774, "b": 3.979, "c": 9.406, "beta": 114.49}, "sites": [["Ca", "2a", 0, 0, 0], ["Ca", "4i", 0.1199, 0, 0.4295], ["La", "4i", 0.3275, 0, 0.1861], ["Pd", "4i", 0.3223, 0, 0.7723]]}}, "notes_on_the_results": {"notes": ["The magnetic order is undecided, since a rougher run with opposed spins, which are slight within the atomic spheres, ended near or below parallel spins and wasn't followed up."]}, "run_times": {"relaxation_and_ground_state": ["The learned potential PET-MAD, first guess at the structure, which DFT may not use (7 atoms): 13 s on 4 vCPUs (AMD EPYC).", "r²SCAN single point, 6 runs (7 atoms): from 9 s (144 k-points, light settings) to 89 s (144 k-points, spin-polarised, light settings) on 4 vCPUs (AMD EPYC), summing to 3.9 min.", "r²SCAN single point, 5 runs: from 12 s (7 atoms, 432 k-points) to 36 s (7 atoms, 432 k-points, spin-polarised) on 16 vCPUs (AMD EPYC), summing to 1.8 min.", "r²SCAN relaxation, 2 runs (7 atoms, 200 k-points, 5 steps): 14 s and 36 s (spin-polarised) on 16 vCPUs (AMD EPYC).", "r²SCAN single point with band energies (7 atoms, 432 k-points, bands at 282 k-points, spin-polarised): 44 s on 16 vCPUs (AMD EPYC).", "Together these used 70 vCPU-minutes."]}}